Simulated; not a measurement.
{"formula": "SrP2", "space_group": "P2_1/c", "property": "point defect", "of": {"defect": "P vacancy", "site": ["P", "4e", 0.4309, 0.6017, 0.2831]}, "method": {"name": "r²SCAN supercell at one k-point, searched from several starting structures in PBEsol, corrected for its size, and set against HSE06's band edges", "program": "VASP 6.6.1, with our DFT code for the band edges and the permittivity, and pydefect 0.10.1 for the correction", "known_error": "This sort of defect wasn't checked systematically, but donors' levels deeper than 0.1 eV were 0.4 eV from measured ones on average, and anion vacancies' 0.6 eV; formation energies were 0.5 eV off for Schottky and Frenkel pairs, nearly all in halides, and a like calculation of neutral oxygen vacancies was 0.8 eV off."}, "caution": "Some of these results are doubtful; see the notes after them.", "structure": {"cell": {"a": 6.152, "b": 11.947, "c": 7.499, "beta": 126.8}, "sites": [["Sr", "2a", 0, 0, 0], ["Sr", "4e", 0.2907, 0.1667, 0.6869], ["P", "4e", 0.1609, 0.6932, 0.3326], ["P", "4e", 0.2912, 0.6319, 0.9345], ["P", "4e", 0.4309, 0.6017, 0.2831]], "relaxed_in": "r²SCAN", "starting_structure": "a calculated one from the Materials Project"}, "values": {"host_band_gap_eV": 1.45, "stable_charges": null, "transition_levels": [{"charges": "0/-1", "above_valence_band_eV": null, "below_conduction_band_eV": null}], "formation_energy_with_fermi_level_at_valence_band_top_eV": {"0": null, "-1": 1.83}, "formation_energy_with_fermi_level_in_mid_gap_eV": 1.1, "growth_for_these_energies": {"favours_the_defect": "most", "chemical_potentials_from_elements_at_0_K_eV": {"P": -0.28}, "in_equilibrium_with": ["solid Sr₃P₄ from the Materials Project"]}, "opposite_growth": {"chemical_potentials_from_elements_at_0_K_eV": {"P": -0.27}, "in_equilibrium_with": ["solid SrP₃ from the Materials Project"], "adds_to_formation_energy_eV": 0.01}}, "ground_state": {"method": "r²SCAN", "program": "our DFT code", "energy_above_hull_meV_per_atom": 0, "magnetic_order": "none"}, "notes_on_the_results": {"notes": ["Charges from +3 to −1 were calculated, in a supercell of 54 atoms whose images lie 9.9 Å apart. There, at one mean-value k-point, away from Γ, VASP relaxed 18 defect structures with PBEsol, and then, with r²SCAN, the best at each charge that the defect held. A relaxation stops, often at its first step in the second functional, once it is predicted to gain under 4 meV more in the first or 8 meV in the second, and that gain is counted. One that runs out of steps may have up to 50 meV left. The size correction (after Kumagai and Oba) uses a static permittivity of 13.2 to 17.2 by axis. Of three sites it is on the one that is lowest at a charge of +1, by 0.01 and 0.01 eV in PBEsol. Its other charges were started only there, and on another site its levels may differ.", "Aligned by the mean electrostatic potential, HSE06's valence-band top lies 0.29 eV below r²SCAN's, and its conduction-band bottom 0.11 eV above r²SCAN's, whose gap is 1.05 eV with the supercell's settings. Unless it is said below, a deep level stays put while those edges move, so its depth changes by that edge's shift.", "The level (0/−1) isn't settled: at a charge of 0, its hole might trap itself in so polar a crystal, and no distortion that would trap it was calculated. Whatever that state's energy, the charges +1 and −1 cross 0.67 eV above the valence-band top and 0.78 eV below the conduction-band bottom, so the acceptor level is at least that deep.", "At a charge of +1, one P atom nearby moves 1.4 Å, to lie between two empty sites, and then has 2 P at 2.22 to 2.38 Å. At a charge of −1, one P atom nearby moves 2.5 Å, into the empty site (so that the vacancy is then on that atom's site), and then has 1 P at 2.19 Å.", "These further numbers aren't settled. A state at a charge of 0 isn't counted, since a carrier might trap itself more deeply. If it is counted, then by r²SCAN's own states, at +1, 0 and −1, (+1/0) lies 0.58 eV above the valence-band top, and (0/−1) lies 0.69 eV below the conduction-band bottom. The formation energy in mid-gap is then 1.07 eV, under the conditions of growth that favour the defect most.", "Whether a charge more positive than 0 is stable isn't known, since that turns on an energy that this method can't give.", "These numbers aren't settled, and are only for information. The charges that came out stable are +1 and −1. With the Fermi level at the valence-band top, the formation energy came out at 0.49 eV at a charge of +1 and 1.79 eV or less at 0. A bound isn't a run's energy, but that of the next charge with a weakly bound carrier added. Counted from the valence-band top, the runs put the level (+1/−1) at 0.67 eV.", "At a charge of −1 the vacancy has moved from the site that is named to a neighbouring one, which may be of another kind. Only the nearest neighbours are listed, so longer bonds may be left out.", "The remaining notes are on the crystal's structure and ground state.", "At its size, the gap in r²SCAN is typically 20 to 40% too narrow, by our tests, and can be under half the real one."]}, "run_times": {"this_property": ["Our DFT code, r²SCAN single point (18 atoms, 20 k-points): 11 s on 4 vCPUs (AMD EPYC).", "Our DFT code, HSE06 single point with band energies (18 atoms, 40 k-points, bands at 5 k-points): 1.8 min on 32 vCPUs (AMD EPYC).", "Our DFT code, r²SCAN single point with band energies (18 atoms, 48 k-points, bands at 4 k-points): 16 s on 4 vCPUs (AMD EPYC).", "Our DFT code, r²SCAN DFPT Γ-point phonons, permittivity and Born charges with their ground state (18 atoms, 60 k-points, further k-points of its own for the field's response): 1.9 min on 16 vCPUs (AMD EPYC).", "pydefect, finite-size charge corrections, 17 runs: 2 to 3 s each on 4 vCPUs, summing to 44 s.", "Its runs, timed or not, include those on the perfect crystal, and any on an element, but not those behind its hull of competing phases."]}}